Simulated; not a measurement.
{"formula": "Mg3Rh2IrIn3", "space_group": "P-62m", "property": "relaxed structure and formation energy", "method": {"name": "r²SCAN", "program": "dft", "known_error": "On alloys and other crystals with few anions or none in our tests, it missed measured formation enthalpies by 0.05 eV per atom and volumes by 1.5% on average. Its competing phases and elements may have used any of our builds. Put on one zero, their energies agreed within 0.13 meV per atom in nine of ten, but about one magnetic run in fifty ended in another state."}, "notes": ["A learned potential took the relaxation's first steps, and DFT finished it. No distortion of lower symmetry was looked for, except any that an order of spins or orbitals brings, so the crystal may be unstable against one.", "The values with spin–orbit coupling rest on a further run, with no atom moved. All the others leave it out.", "The hull is built from a list of measured and predicted phases of these elements, in the same method. Most of those were relaxed by a learned potential and then loosely by DFT, which in a few left the potential's cell as it was.", "In our tests the cohesive energies of 22 transition metals missed by 0.4 eV per atom on average, and a compound carries its elements' errors in proportion.", "The states at the Fermi level are averaged over about 0.1 eV.", "The formation energy is relative to hcp Mg, fcc Rh, fcc Ir and tetragonal In.", "Our list of phases has no other structure of this formula, so none was compared."], "values": {"formation_energy_eV_per_atom": -0.404, "energy_above_hull_meV_per_atom": 75, "cohesive_energy_eV_per_atom": 3.77, "band_gap_eV": 0.0, "states_at_fermi_level_per_eV_per_atom": 0.44, "unenhanced_sommerfeld_coefficient_mJ_per_K2_per_mol_of_atoms": 1.04, "density_g_per_cm3": 8.62, "volume_Å3_per_atom": 17.45, "magnetic_order": "none", "formation_energy_with_spin_orbit_eV_per_atom": -0.401, "band_gap_with_spin_orbit_eV": 0.0, "states_at_fermi_level_with_spin_orbit_per_eV_per_atom": 0.44, "dimensions_of_bonding": 3, "is_polar": false, "nearest_neighbours_Å": {"Mg–Ir": 2.64, "Mg–Rh": 2.76, "Rh–In": 2.85}, "neighbours": {"Mg": "2 Ir at 2.64 Å, 2 Rh at 2.76 Å, 6 In at 3.03 Å and 2 Mg at 3.15 Å [anticuboctahedron]", "Rh": "3 Mg at 2.76 Å, 6 In at 2.85 Å and 2 Rh at 3.15 Å", "Ir": "6 Mg at 2.64 Å and 3 In at 2.88 Å", "In": "4 Rh at 2.85 Å, 1 Ir at 2.88 Å, 6 Mg at 3.03 Å and 2 In at 3.15 Å"}, "shortest_distances_of_other_pairs_Å": {"Ir–Ir": 3.15}, "lowest_mixture_of_other_formulas": [{"formula": "MgRhIn", "space_group": "P4_2/mmc", "share_of_atoms": 0.667, "formation_energy_eV_per_atom": -0.513, "structure_is_from": "Alexandria"}, {"formula": "MgIrIn", "space_group": "P4_2/mmc", "share_of_atoms": 0.333, "formation_energy_eV_per_atom": -0.412, "structure_is_by_analogy": true}], "energy_above_that_mixture_meV_per_atom": 75}, "structure": {"cell": {"a": 7.589, "c": 3.15}, "sites": [["Mg", "3f", 0.279, 0, 0], ["Rh", "2c", "1/3", "2/3", 0], ["Ir", "1b", 0, 0, 0.5], ["In", "3g", 0.62, 0, 0.5]], "relaxed_in": "r²SCAN", "before_relaxation": {"source": "a calculated one from the Alexandria database", "space_group": "P-62m", "cell": {"a": 7.66, "c": 3.172}, "sites": [["Mg", "3f", 0.2795, 0, 0], ["Rh", "2c", "1/3", "2/3", 0], ["Ir", "1b", 0, 0, 0.5], ["In", "3g", 0.6198, 0, 0.5]]}}, "notes_on_the_results": {"notes": ["No lower state came from starting with parallel or opposed spins."]}, "run_times": {"relaxation_and_ground_state": ["The learned potential PET-MAD, first guess at the structure, which DFT may not use (9 atoms): 14 s on 4 vCPUs (AMD EPYC).", "r²SCAN single point, 11 runs: from 10 s (9 atoms, 275 k-points, light settings) to 39 s (18 atoms, 150 k-points, spin-polarised, light settings) on 4 vCPUs (AMD EPYC), summing to 3.6 min.", "r²SCAN single point (18 atoms, 198 k-points, spin-polarised, light settings): 29 s on 16 vCPUs (AMD EPYC).", "r²SCAN relaxation (9 atoms, 300 k-points, 5 steps): 23 s on 4 vCPUs (AMD EPYC).", "r²SCAN relaxation (9 atoms, 784 k-points, 4 steps): 15 s on 16 vCPUs (AMD EPYC).", "r²SCAN single point with band energies (9 atoms, 351 k-points, bands at 152 k-points): 15 s on 16 vCPUs (AMD EPYC).", "r²SCAN single point with density of states (9 atoms, 144 k-points, 1,152-point k-mesh for the density of states): 23 s on 4 vCPUs (AMD EPYC).", "r²SCAN+SOC single point with density of states (9 atoms, 144 k-points, 1,152-point k-mesh for the density of states): 21 s on 16 vCPUs (AMD EPYC).", "Together these used 40 vCPU-minutes."]}}